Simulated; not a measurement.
{"formula": "Al4C2SeS", "space_group": "I-4", "property": "surface energy and band edges", "of": {"face": "(1 0 2)", "terminations": ["Al, with Al2C2SeS at 0.27 Å beneath it as cut", "Al, with Al2C2SeS at 0.31 Å beneath it as cut"]}, "method": {"name": "r²SCAN on a slab, with HSE06 for the band edges that are marked so", "program": "dft", "known_error": "In our tests on ten faces, ionisation energies were on average 0.4 eV off in HSE06 and 0.8 in r²SCAN, and up to 1.1 and 1.7 too low (MgO), and seven faces' affinities 0.3 and 0.4 eV off on average, and up to 0.9 and 1.2; the surface energy is untested."}, "notes": ["The band edges are the crystal's own, and leave out the face's states in the gap, which either side may hold.", "The cut breaks 5.6 Al–C (1.96 Å), 2.8 Al–S (2.42 Å) and 2.8 Al–Se (2.47 Å) bonds per nm², for the two new faces together.", "The slab's two sides differ, so its energy and stress are their means, and any pair of numbers is in the order of the terminations.", "The slab is bare and stoichiometric. A learned potential (PET-OMat) chose its cut and starting positions, from which r²SCAN relaxed it, with its middle held. A reconstruction may have been missed.", "The remaining notes are on the crystal's structure and ground state.", "The gap in r²SCAN is typically 20 to 30% too narrow, by our tests."], "structure": {"cell": {"a": 5.099, "c": 9.741}, "sites": [["Al", "8g", 0.1685, 0.2448, 0.1273], ["C", "2a", 0, 0, 0], ["C", "2c", 0, 0.5, 0.25], ["Se", "2b", 0, 0, 0.5], ["S", "2d", 0, 0.5, 0.75]], "relaxed_in": "r²SCAN", "starting_structure": "a calculated one from the Open Quantum Materials Database", "slab": {"atoms": 72, "thickness_A": 15.8, "surface_cell": {"a": 5.1, "b": 14.1, "gamma": 90.0}}}, "values": {"mean_surface_energy_J_per_m2": 1.54, "ionisation_energy_eV": [5.87, 5.86], "electron_affinity_eV": [4.0, 3.99], "ionisation_energy_hse06_eV": [6.21, 6.2], "electron_affinity_hse06_eV": [3.92, 3.92], "filled_surface_states_above_valence_top_eV": 1.24, "mean_tensile_surface_stress_averaged_over_directions_N_per_m": 0.0, "outer_atoms_move_out_from_slab_middle_A": [{"Al": -0.41}, {"Al": -0.41}]}, "ground_state": {"method": "r²SCAN", "program": "dft", "energy_above_hull_meV_per_atom": 8, "magnetic_order": "none"}, "run_times": {"this_property": ["The learned potential PET-OMat, first guess at the structure, which DFT may not use (8 atoms): 12 s on 4 vCPUs (AMD EPYC).", "The learned potential PET-OMat, screening and relaxations of candidate slabs, 4 runs (at most 128 atoms): from 62 s (1 face) to 4.6 min (14 faces) on 16 vCPUs, summing to 7.9 min.", "r²SCAN single point, 19 runs: from 16 s (40 atoms, 16 k-points, cell with vacuum) to 4.2 min (96 atoms, 40 k-points, cell with vacuum) on 16 vCPUs (AMD EPYC), summing to 25 min.", "r²SCAN single point, 9 runs: from 8 s (8 atoms, 112 k-points) to 80 s (8 atoms, 1,485 k-points) on 4 vCPUs, summing to 3.5 min.", "r²SCAN relaxation in a fixed cell, 2 runs (cell with vacuum): 37 s (24 atoms, 9 k-points, 5 steps) and 2.6 min (48 atoms, 8 k-points, 6 steps) on 4 vCPUs (Intel Xeon).", "r²SCAN relaxation in a fixed cell, 5 runs (cell with vacuum): from 23 s (40 atoms, 9 k-points, 6 steps) to 2.1 min (80 atoms, 24 k-points, 6 steps) on 16 vCPUs (AMD EPYC), summing to 5.2 min.", "r²SCAN single point with band energies, 2 runs (cell with vacuum): 39 s (40 atoms, 16 k-points, bands at 20 k-points) and 79 s (72 atoms, 12 k-points, bands at 22 k-points) on 16 vCPUs (AMD EPYC).", "r²SCAN single point with band energies, 2 runs (8 atoms, bands at 1 k-point): 6 s (75 k-points) and 7 s (4×4×4 k-mesh) on 4 vCPUs (AMD EPYC).", "HSE06 single point with band energies (8 atoms, 75 k-points, bands at 2 k-points): 19 s on 16 vCPUs (AMD EPYC).", "HSE06 single point, 3 runs (cell with vacuum): from 72 s (24 atoms, 4 k-points) to 33 min (48 atoms, 12 k-points) on 16 vCPUs (AMD EPYC), summing to 62 min.", "Together these used 28 vCPU-hours.", "These runs were for 5 cuts of its faces together."]}}